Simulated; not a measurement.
{"formula": "NbAu2", "space_group": "P6/mmm", "property": "relaxed structure and ground state", "method": {"name": "vdW-DF3-opt2", "program": "VASP 6.6.1", "in_general": "The crystal is relaxed with density functional theory in VASP, a plane-wave PAW code, using vdW-DF3-opt2, a nonlocal van der Waals functional, with spin. DFT starts from a learned potential's guess (PET-MAD or PET-OMat) where that lies near the starting structure, and from the starting structure too where the guess goes far. A few collinear magnetic orders are tried wherever a moment survives, and the relaxation keeps the starting symmetry unless such an order lowers it. All this is at 0 K, for perfectly ordered crystals, without zero-point energy, spin–orbit coupling or a Hubbard U. VASP gives the energies, forces and stresses, and our own optimiser moves the atoms and the cell, with the stress corrected for the finite cutoff."}, "values": {"volume_Å3_per_atom": 17.17, "density_g_per_cm3": 15.69, "formation_energy_eV_per_atom": -0.174, "band_gap_eV": 0.0, "magnetic_order": "none"}, "structure": {"cell": {"a": 4.655, "c": 2.746}, "sites": [["Nb", "1a", 0, 0, 0], ["Au", "2d", "1/3", "2/3", 0.5]], "relaxed_in": "vdW-DF3-opt2", "starting_structure": "a measured one from the Crystallography Open Database", "before_relaxation": {"space_group": "P6/mmm", "cell": {"a": 4.61, "c": 2.72}, "sites": [["Nb", "1a", 0, 0, 0], ["Au", "2d", "1/3", "2/3", 0.5]]}}, "measured": ["Measured at an unlisted temperature: a = 4.610 Å and c = 2.720 Å (Naturwissenschaften 47, 512, 1960; COD 1510446). The relaxed volume is 2.9% larger."], "notes_on_the_results": {"notes": ["Relaxed NbAu₂: space group P6/mmm, 3 atoms in the primitive cell, 17.17 Å³ per atom, 15.69 g/cm³", "Neighbours: Nb has 2 Nb at 2.75 Å and 12 Au at 3.02 Å. Au has 5 Au (3 at 2.69 and 2 at 2.75 Å) and 6 Nb at 3.02 Å.", "Formation energy: −0.174 eV per atom, from bcc Nb (space group Im-3m) and fcc Au (space group Fm-3m).", "Magnetism: no moments. No lower state came from starting with parallel spins.", "Band gap (vdW-DF3-opt2): none, so it is a metal. The density of states at the Fermi level, averaged over about 0.1 eV, is 0.29 per eV per atom."]}, "run_times": {"this_calculation": ["VASP, vdW-DF3-opt2 single point, 3 runs (3 atoms, light settings): from 22 s (588 k-points) to 31 s (588 k-points, spin-polarised) on 16 vCPUs, summing to 81 s.", "The learned potential PET-OMat, finite-difference Hessian to precondition DFT's relaxation, 2 runs (3 atoms): 9 to 10 s each on 4 vCPUs (AMD EPYC).", "VASP, vdW-DF3-opt2 relaxation, 2 runs (3 atoms): 85 s (539 k-points, 4 steps) and 2.5 min (2,736 k-points, 3 steps) on 16 vCPUs (AMD EPYC).", "VASP, vdW-DF3-opt2 single point with band energies (3 atoms, 1,134 k-points, bands at 184 k-points): 58 s on 16 vCPUs (AMD EPYC).", "Together these used 1.7 vCPU-hours."]}}